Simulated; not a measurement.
{"material": "WB₂ on 4H-SiC(0001)", "family": "contacts to silicon carbide", "design": {"semiconductor": "4H-SiC", "face": "(0001)", "contact": "WB2"}, "name": "WB₂ on 4H-SiC(0001)", "semiconductor": "4H-SiC", "semiconductor_face": "(0001)", "contact": "WB2", "contact_structure": "relaxed from COD 1510852", "contact_space_group": "P6_3/mmc", "spin": "none, so any magnetic order is left out", "terminating_element": null, "segregated_element": null, "method": "Periodic cells of alternating semiconductor and contact, each with two interfaces and its own orientation of the contact, which takes the strain. The learned potential PET-MAD chose each cell's endings and arrangement. Our DFT code then relaxed all but the semiconductor's middle in r²SCAN (PAW, 480 eV). A barrier joins r²SCAN's Fermi level to the bulk's HSE06 band edges through the electrostatic potential in that middle, with spin–orbit coupling in the valence edge. It is the named face's, and the interface energy is the mean of that face's and the opposite one's. The interface energy is against the bulk semiconductor and the strained contact, whose strain energy is the learned potential's, at the chemical potentials given, which are in the middle of any range that is left free, and against the pure element for any added atoms. That with no reservoir has each cell at the potentials that favour it least, of those that the two crystals allow. A relaxation has settled once its forces are under 0.12 eV/Å and the next step promises under 0.03 eV, or once they are under 0.35 eV/Å and two steps have gained under 0.03 eV.", "check_against_measurements": {"summary": "This method failed its comparison with measurements on such contacts. Against 8 published barriers of cleanly laid or reacted contacts on bare 6H-SiC, it was 0.39 eV off (root mean square), and 0.18 eV too high on average. Seven more, on oxygen-covered 3C-SiC, were 0.71 eV too low. Over all 15, the difference between two contacts was 0.51 eV off, which is worse than the 0.41 eV of predicting none, and had the right sign in only 12 of 23 pairs that differ by 0.2 eV or more. Most compounds, and interface energies, are unchecked. The calculated gaps are 0.11 to 0.14 eV under the measured ones in Hara's thesis (Kyoto University). So these values are this method's, and aren't known to be a real contact's.", "properties": {}}, "notes": ["with one cell, the barrier is that of the arrangement found, and another search could give a different one", "on this polar face the barrier is rough, as the potential's slope in the semiconductor's middle is followed in a straight line to the face", "every interface is clean and at 0 K; the search lets the outer 3 to 4 Å of each crystal mix, which for a reactive metal can take up most or all of the contact, as that may be only 11 Å thick", "the search is short and can miss the lowest arrangement, and the barriers have no image lowering or band bending", "the k-mesh is shifted to leave out the zone's centre, so states at a band's very edge aren't sampled; a negative barrier means that the Fermi level lies in the band, and its size is rough", "VASP supplied the band edges' small steps from the k-mesh to the true extrema, and the spin–orbit shift", "the search could add or remove outer atoms, so the element that meets the contact needn't be the one that usually ends this face"], "electron_barrier_eV": 1.21, "hole_barrier_eV": 1.93, "hse06_band_gap_eV": 3.14, "interface_energy_J_per_m2": 1.28, "interface_energy_with_no_reservoir_J_per_m2": 1.79, "values_are": "means over the cells", "cells_without_a_result": 0, "barrier_standard_error_eV": 0.27, "barrier_standard_error_is": "from the 0.27 eV by which such a contact's cells usually scatter", "chemical_potentials_against_the_elements_eV": {"Si": -0.36, "C": -0.36, "W": -0.5, "B": -0.25}, "cells": [{"contact_face": "(0001)", "contact_strains_percent": [2.2, 2.2], "area_angstrom2": 24.6, "formula": "C24B42Si27W20", "electron_barrier_eV": 1.21, "hole_barrier_eV": 1.93, "interface_energy_J_per_m2": 1.28, "rough_electron_barrier_at_the_opposite_face_eV": 1.38, "k_mesh": [6, 6, 1], "largest_force_eV_per_angstrom": 0.096, "relaxation_settled": true, "thickest_mixed_layer_angstrom": 0.0, "contact_atoms": 62, "contact_atoms_over_3.6_angstrom_from_the_semiconductors": 48, "structure_from_the_learned_potential": {"lattice_angstrom": [[0.0, 5.327, 0.0], [-4.614, -2.664, 0.0], [1.532, -0.886, 46.213]], "species": ["W", "W", "W", "B", "B", "B", "B", "B", "B", "W", "W", "Si", "Si", "Si", "C", "C", "C", "Si", "Si", "Si", "C", "C", "C", "Si", "Si", "Si", "C", "C", "C", "Si", "Si", "Si", "C", "C", "C", "Si", "Si", "Si", "C", "C", "C", "Si", "Si", "Si", "C", "C", "C", "Si", "Si", "Si", "C", "C", "C", "Si", "Si", "Si", "C", "C", "C", "Si", "Si", "Si", "B", "B", "B", "B", "B", "B", "W", "W", "W", "B", "B", "B", "B", "B", "B", "W", "W", "W", "B", "B", "B", "B", "B", "B", "W", "W", "W", "B", "B", "B", "B", "B", "B", "W", "W", "W", "B", "B", "B", "B", "B", "B", "W", "W", "W", "B", "B", "B", "B", "B", "B"], "cartesian_positions_angstrom": [[-4.614, -2.666, -14.515], [-1.539, 2.662, -14.515], [-3.076, -0.001, -14.499], [-4.582, 0.868, -12.919], [-1.571, 0.867, -12.916], [-3.076, -1.741, -12.917], [-1.56, -0.877, -12.911], [-4.593, -0.877, -12.914], [-3.076, 1.748, -12.912], [-4.614, -2.665, -11.455], [-1.539, 2.661, -11.454], [-4.389, -0.76, -9.744], [-1.766, -0.76, -9.744], [-3.077, 1.516, -9.743], [-4.61, -0.888, -7.869], [-1.542, -0.888, -7.869], [-3.076, 1.769, -7.869], [-3.076, 3.545, -7.246], [-1.534, 0.888, -7.247], [-4.617, 0.888, -7.246], [-1.535, 0.888, -5.353], [-3.074, -1.779, -5.352], [-4.615, 0.888, -5.352], [-4.612, -0.889, -4.724], [-1.538, 4.439, -4.724], [-3.075, 1.774, -4.724], [-4.614, -0.888, -2.836], [-1.538, 4.44, -2.836], [-3.076, 1.776, -2.836], [-3.076, 0.0, -2.205], [0.0, 0.0, -2.205], [-1.538, 2.664, -2.205], [-3.076, 0.0, -0.312], [0.0, 0.0, -0.312], [-1.538, 2.664, -0.312], [-4.614, -0.888, 0.312], [-1.538, 4.44, 0.312], [-3.076, 1.776, 0.312], [-4.614, -0.888, 2.199], [-1.538, 4.44, 2.199], [-3.076, 1.776, 2.199], [-1.538, 0.888, 2.83], [-3.076, -1.776, 2.83], [-4.614, 0.888, 2.83], [-1.537, 0.889, 4.725], [-3.074, -1.774, 4.725], [-4.613, 0.889, 4.725], [-4.613, -0.887, 5.351], [-1.537, 4.441, 5.352], [-3.075, 1.777, 5.35], [-4.613, -0.886, 7.24], [-3.075, 1.778, 7.238], [-1.537, 4.442, 7.24], [-3.075, 0.002, 7.872], [-1.537, 2.665, 7.872], [-4.613, 2.665, 7.872], [-3.076, 0.003, 9.769], [-4.614, 2.667, 9.769], [-1.538, 2.667, 9.769], [-3.076, 1.779, 10.381], [-1.538, 4.443, 10.381], [-4.614, -0.884, 10.381], [-3.072, 1.775, 12.46], [-1.534, 4.439, 12.46], [-4.61, -0.888, 12.46], [-4.609, 0.887, 12.617], [-1.534, 0.887, 12.617], [-3.071, 3.551, 12.617], [-1.533, 2.667, 14.116], [-3.071, 0.004, 14.116], [-4.609, 2.667, 14.116], [-4.61, -0.887, 15.661], [-1.534, 4.44, 15.661], [-3.072, 1.776, 15.661], [-3.073, 0.0, 16.318], [-4.611, 2.664, 16.318], [-1.535, 2.664, 16.318], [-4.611, -0.887, 17.887], [-1.535, 4.44, 17.887], [-3.073, 1.776, 17.887], [-4.611, 0.889, 19.444], [-1.535, 0.889, 19.444], [-3.073, 3.553, 19.444], [-3.073, 0.002, 19.444], [-4.611, 2.666, 19.444], [-1.535, 2.666, 19.444], [-4.613, -0.887, 21.005], [-1.537, 4.44, 21.005], [-3.075, 1.777, 21.005], [-3.077, -0.0, 22.575], [-4.615, 2.664, 22.575], [-1.539, 2.664, 22.575], [-4.615, -0.889, 23.226], [-1.539, 4.438, 23.226], [-3.077, 1.775, 23.226], [-3.078, 0.001, 24.796], [-4.616, 2.665, 24.796], [-1.54, 2.665, 24.796], [-4.616, -0.886, 26.356], [-1.54, 4.442, 26.356], [-3.078, 1.778, 26.356], [-4.616, 0.89, 26.358], [-1.54, 0.89, 26.358], [-3.078, 3.554, 26.358], [-3.08, 0.003, 27.917], [-4.618, 2.667, 27.917], [-1.542, 2.666, 27.917], [-4.619, -0.887, 29.478], [-1.543, 4.44, 29.496], [-3.081, 1.776, 29.478], [-3.093, 0.006, 30.145], [-4.608, 2.67, 30.146], [-1.544, 2.651, 30.145]]}, "structure_relaxed_in_r2scan": {"lattice_angstrom": [[0.0, 5.327, 0.0], [-4.614, -2.664, 0.0], [1.536, -0.885, 46.181]], "species": ["W", "W", "W", "B", "B", "B", "B", "B", "B", "W", "W", "Si", "Si", "Si", "C", "C", "C", "Si", "Si", "Si", "C", "C", "C", "Si", "Si", "Si", "C", "C", "C", "Si", "Si", "Si", "C", "C", "C", "Si", "Si", "Si", "C", "C", "C", "Si", "Si", "Si", "C", "C", "C", "Si", "Si", "Si", "C", "C", "C", "Si", "Si", "Si", "C", "C", "C", "Si", "Si", "Si", "B", "B", "B", "B", "B", "B", "W", "W", "W", "B", "B", "B", "B", "B", "B", "W", "W", "W", "B", "B", "B", "B", "B", "B", "W", "W", "W", "B", "B", "B", "B", "B", "B", "W", "W", "W", "B", "B", "B", "B", "B", "B", "W", "W", "W", "B", "B", "B", "B", "B", "B"], "cartesian_positions_angstrom": [[-4.611, -2.665, -14.507], [-1.537, 2.658, -14.507], [-3.075, -0.003, -14.467], [-4.578, 0.865, -12.926], [-1.57, 0.865, -12.93], [-3.074, -1.74, -12.93], [-1.55, -0.883, -12.915], [-4.6, -0.883, -12.916], [-3.075, 1.758, -12.916], [-4.613, -2.668, -11.469], [-1.536, 2.662, -11.469], [-4.414, -0.776, -9.748], [-1.744, -0.771, -9.749], [-3.075, 1.544, -9.748], [-4.606, -0.884, -7.869], [-1.547, -0.884, -7.87], [-3.077, 1.765, -7.869], [-3.077, 3.544, -7.245], [-1.533, 0.89, -7.245], [-4.62, 0.89, -7.245], [-1.536, 0.889, -5.349], [-3.077, -1.78, -5.348], [-4.618, 0.889, -5.349], [-4.615, -0.888, -4.726], [-1.54, 4.439, -4.726], [-3.077, 1.775, -4.726], [-4.614, -0.888, -2.836], [-1.538, 4.44, -2.836], [-3.076, 1.776, -2.836], [-3.076, 0.0, -2.205], [0.0, 0.0, -2.205], [-1.538, 2.664, -2.205], [-3.076, 0.0, -0.312], [0.0, 0.0, -0.312], [-1.538, 2.664, -0.312], [-4.614, -0.888, 0.312], [-1.538, 4.44, 0.312], [-3.076, 1.776, 0.312], [-4.614, -0.888, 2.199], [-1.538, 4.44, 2.199], [-3.076, 1.776, 2.199], [-1.538, 0.888, 2.83], [-3.076, -1.776, 2.83], [-4.614, 0.888, 2.83], [-1.538, 0.889, 4.727], [-3.076, -1.775, 4.727], [-4.614, 0.889, 4.727], [-4.614, -0.887, 5.353], [-1.538, 4.44, 5.353], [-3.076, 1.777, 5.353], [-4.615, -0.886, 7.244], [-3.077, 1.778, 7.244], [-1.539, 4.441, 7.244], [-3.077, 0.002, 7.877], [-1.539, 2.665, 7.877], [-4.615, 2.666, 7.877], [-3.078, 0.003, 9.773], [-4.616, 2.667, 9.773], [-1.54, 2.666, 9.773], [-3.078, 1.779, 10.403], [-1.54, 4.442, 10.403], [-4.616, -0.885, 10.403], [-3.073, 1.776, 12.459], [-1.535, 4.44, 12.459], [-4.611, -0.888, 12.459], [-4.61, 0.888, 12.648], [-1.535, 0.888, 12.649], [-3.073, 3.552, 12.649], [-1.534, 2.663, 14.094], [-3.072, -0.0, 14.094], [-4.61, 2.663, 14.094], [-4.609, -0.889, 15.64], [-1.533, 4.438, 15.642], [-3.071, 1.774, 15.64], [-3.07, -0.002, 16.316], [-4.609, 2.662, 16.315], [-1.533, 2.663, 16.315], [-4.612, -0.888, 17.869], [-1.537, 4.44, 17.868], [-3.074, 1.776, 17.869], [-4.613, 0.889, 19.433], [-1.537, 0.889, 19.434], [-3.076, 3.552, 19.434], [-3.074, 0.0, 19.434], [-4.612, 2.664, 19.433], [-1.537, 2.664, 19.433], [-4.613, -0.886, 20.999], [-1.536, 4.439, 21.001], [-3.076, 1.776, 20.999], [-3.074, -0.0, 22.562], [-4.615, 2.664, 22.562], [-1.538, 2.666, 22.562], [-4.611, -0.888, 23.22], [-1.537, 4.44, 23.219], [-3.074, 1.774, 23.22], [-3.077, 0.001, 24.776], [-4.612, 2.666, 24.779], [-1.539, 2.662, 24.779], [-4.616, -0.887, 26.348], [-1.539, 4.44, 26.341], [-3.078, 1.777, 26.348], [-4.614, 0.888, 26.35], [-1.538, 0.887, 26.349], [-3.076, 3.552, 26.349], [-3.074, -0.002, 27.903], [-4.617, 2.662, 27.905], [-1.539, 2.666, 27.905], [-4.615, -0.888, 29.47], [-1.538, 4.439, 29.481], [-3.076, 1.776, 29.47], [-3.089, 0.007, 30.128], [-4.601, 2.67, 30.13], [-1.538, 2.649, 30.13]]}}], "notes_on_the_results": {"notes": ["the search could add or remove atoms at the chemical potentials given, as if from a reservoir, and the interface energy includes what that gained; had the two crystals been their only source, with pure elements left over, the same cells would give 1.79 J/m², or less if those elements reacted in turn"]}, "run_times": ["structure search with the learned potential PET-MAD, 2 runs (113 to 278 atoms): 1,109 to 2,722 s each on 16 vCPUs (AMD EPYC).", "r²SCAN relaxation in our DFT code (113 atoms): 99 s on 16 vCPUs (AMD EPYC).", "r²SCAN single point in our DFT code (113 atoms): 267 s on 16 vCPUs (AMD EPYC)."]}